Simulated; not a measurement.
{"material": "amorphous Ga₁O₁.₀₉N₀.₂₇ on GaN", "family": "amorphous insulators on GaN and silicon carbide", "design": {"channel": "GaN", "host": "Ga", "guest": null, "share": 0.3, "nitrogen": 0.2}, "what": "one periodic stack of amorphous Ga₁O₁.₀₉N₀.₂₇ and GaN(0001), with two interfaces", "formula": "Ga177H18N137O69", "method": "Quenched from the melt with the learned potential PET-MAD, and partly relaxed in r²SCAN with the channel's inner planes held. The barriers use this stack's line-up, HSE06 edges for the channel, and dielectric-dependent PBE0 edges for the vibrating glass. The channel is two mirrored halves, whose backs are capped with hydrogen and face each other across a gap.", "check_against_measurements": {"summary": "Barriers for holes were compared with 18 photoemission values from three groups, mostly of simple oxides on GaN. A change of insulator within one group's values was 0.63 eV off, against 1.03 eV for predicting no change, but among the metal oxides alone it was hardly better than predicting no change. Barriers for electrons failed the same check (1.6 eV off, no better than no change), and oxynitrides, the interface's own dipole and the other properties are unchecked.", "properties": {"barrier for holes": {"bar": "missed, with an error in a change of 0.63 eV, where 0.5 was allowed and predicting no change gives 1.03", "least_change_taken_as_resolved": "0.65 eV"}}, "failed": {"barrier for electrons": "an error in a change of 1.63 eV, against a bar of 0.50 and 1.60 for predicting no change"}}, "known_limit": "Against 12 measured cases on GaN and SiC, ten of this method's conduction edges were within about 0.8 eV, as often high as low. MgO's was about 3 eV too low, and that of an oxide of Al and Ti 1.5 eV too high. So a change in the barrier for electrons between insulators was no better than predicting none.", "caveats": ["By our own rule, a cell is partly crystallised if its cations' strongest Bragg peak is over half a perfect crystal's. Glassy ones have 0.15 to 0.4 of it, and some lie between.", "The hybrid's gaps of these glasses can miss those of real films by about 2 eV either way. Silica's is 9.9 eV against a measured 8.9 (Afanas'ev and Stesmans, 2000), and MgO's barriers on GaN are 2.3 eV for holes and 0.1 for electrons, against a measured 1.2 and 2.8 (Supardan and colleagues, 2019)."], "against_photoemission": "This very pair wasn't compared. In the check's Ga₂O₃ on GaN, the insulator's conduction edge over the channel's valence edge is 0.38 eV below one group's measured value, and the barrier for holes is within 0.1 eV of one group's measured value. Nitrogen moves the valence edge, and this design may miss by another amount.", "quench_ps": 14.1, "partly_crystallised": false, "strongest_bragg_peak_of_the_cations": 0.162, "barriers_ev": {"electrons": 0.098, "holes": 0.379}, "r2scan_gap_at_one_k_point_ev": 1.596, "largest_force_left_ev_angstrom": 0.073, "structure_from_learned_potential": {"lattice_angstrom": [[9.567, 5.524, 0.0], [-9.567, 5.524, 0.0], [0.0, 0.0, 48.569]], "sites_fractional": [["Ga", 0.9939, 0.4988, 0.5772], ["Ga", 0.1603, 0.8324, 0.5786], ["Ga", 0.9928, 0.9956, 0.5759], ["Ga", 0.165, 0.3375, 0.5769], ["Ga", 0.3311, 0.6717, 0.5794], ["Ga", 0.3353, 0.1628, 0.5789], ["Ga", 0.4934, 0.495, 0.5762], ["Ga", 0.6607, 0.8255, 0.5785], ["Ga", 0.4961, 0.9966, 0.5763], ["Ga", 0.6622, 0.3265, 0.577], ["Ga", 0.8293, 0.6626, 0.5741], ["Ga", 0.8339, 0.1625, 0.5768], ["N", 0.1618, 0.6658, 0.5653], ["N", 0.3284, 0.9965, 0.5643], ["N", 0.1664, 0.1665, 0.5663], ["N", 0.3303, 0.5048, 0.5644], ["N", 0.498, 0.8314, 0.5643], ["N", 0.4969, 0.3285, 0.5642], ["N", 0.6613, 0.6616, 0.564], ["N", 0.8253, 0.9929, 0.5639], ["N", 0.6663, 0.1632, 0.5644], ["N", 0.827, 0.4937, 0.5637], ["N", 0.9962, 0.8313, 0.5632], ["N", 0.9977, 0.334, 0.5639], ["Ga", 0.1667, 0.6668, 0.5248], ["Ga", 0.3324, 0.9995, 0.5243], ["Ga", 0.1674, 0.167, 0.5248], ["Ga", 0.3328, 0.5015, 0.5243], ["Ga", 0.4997, 0.8326, 0.5244], ["Ga", 0.4996, 0.3324, 0.5241], ["Ga", 0.6657, 0.6666, 0.5239], ["Ga", 0.8315, 0.9987, 0.524], ["Ga", 0.6669, 0.1662, 0.5241], ["Ga", 0.8327, 0.4986, 0.5236], ["Ga", 0.0005, 0.8334, 0.5236], ["Ga", 0.9998, 0.3336, 0.524], ["N", 0.0, 0.5, 0.511], ["N", 0.1667, 0.8333, 0.511], ["N", 0.0, 0.0, 0.511], ["N", 0.1667, 0.3333, 0.511], ["N", 0.3333, 0.6667, 0.511], ["N", 0.3333, 0.1667, 0.511], ["N", 0.5, 0.5, 0.511], ["N", 0.6667, 0.8333, 0.511], ["N", 0.5, 0.0, 0.511], ["N", 0.6667, 0.3333, 0.511], ["N", 0.8333, 0.6667, 0.511], ["N", 0.8333, 0.1667, 0.511], ["Ga", 0.0, 0.5, 0.4707], ["Ga", 0.1667, 0.8333, 0.4707], ["Ga", 0.0, 0.0, 0.4707], ["Ga", 0.1667, 0.3333, 0.4707], ["Ga", 0.3333, 0.6667, 0.4707], ["Ga", 0.3333, 0.1667, 0.4707], ["Ga", 0.5, 0.5, 0.4707], ["Ga", 0.6667, 0.8333, 0.4707], ["Ga", 0.5, 0.0, 0.4707], ["Ga", 0.6667, 0.3333, 0.4707], ["Ga", 0.8333, 0.6667, 0.4707], ["Ga", 0.8333, 0.1667, 0.4707], ["N", 0.1667, 0.6667, 0.4576], ["N", 0.3333, 1.0, 0.4576], ["N", 0.1667, 0.1667, 0.4576], ["N", 0.3333, 0.5, 0.4576], ["N", 0.5, 0.8333, 0.4576], ["N", 0.5, 0.3333, 0.4576], ["N", 0.6667, 0.6667, 0.4576], ["N", 0.8333, 1.0, 0.4576], ["N", 0.6667, 0.1667, 0.4576], ["N", 0.8333, 0.5, 0.4576], ["N", 0.0, 0.8333, 0.4576], ["N", 1.0, 0.3333, 0.4576], ["Ga", 0.1667, 0.6667, 0.4173], ["Ga", 0.3333, 1.0, 0.4173], ["Ga", 0.1667, 0.1667, 0.4173], ["Ga", 0.3333, 0.5, 0.4173], ["Ga", 0.5, 0.8333, 0.4173], ["Ga", 0.5, 0.3333, 0.4173], ["Ga", 0.6667, 0.6667, 0.4173], ["Ga", 0.8333, 1.0, 0.4173], ["Ga", 0.6667, 0.1667, 0.4173], ["Ga", 0.8333, 0.5, 0.4173], ["Ga", 0.0, 0.8333, 0.4173], ["Ga", 1.0, 0.3333, 0.4173], ["N", 0.0, 0.5, 0.4041], ["N", 0.1667, 0.8333, 0.4041], ["N", 0.0, 0.0, 0.4041], ["N", 0.1667, 0.3333, 0.4041], ["N", 0.3333, 0.6667, 0.4041], ["N", 0.3333, 0.1667, 0.4041], ["N", 0.5, 0.5, 0.4041], ["N", 0.6667, 0.8333, 0.4041], ["N", 0.5, 0.0, 0.4041], ["N", 0.6667, 0.3333, 0.4041], ["N", 0.8333, 0.6667, 0.4041], ["N", 0.8333, 0.1667, 0.4041], ["Ga", 0.0, 0.5, 0.3638], ["Ga", 0.1667, 0.8333, 0.3638], ["Ga", 0.0, 0.0, 0.3638], ["Ga", 0.1667, 0.3333, 0.3638], ["Ga", 0.3333, 0.6667, 0.3638], ["Ga", 0.3333, 0.1667, 0.3638], ["Ga", 0.5, 0.5, 0.3638], ["Ga", 0.6667, 0.8333, 0.3638], ["Ga", 0.5, 0.0, 0.3638], ["Ga", 0.6667, 0.3333, 0.3638], ["Ga", 0.8333, 0.6667, 0.3638], ["Ga", 0.8333, 0.1667, 0.3638], ["N", 0.1667, 0.6667, 0.3506], ["N", 0.3333, 1.0, 0.3506], ["N", 0.1667, 0.1667, 0.3506], ["N", 0.3333, 0.5, 0.3506], ["N", 0.5, 0.8333, 0.3506], ["N", 0.5, 0.3333, 0.3506], ["N", 0.6667, 0.6667, 0.3506], ["N", 0.8333, 1.0, 0.3506], ["N", 0.6667, 0.1667, 0.3506], ["N", 0.8333, 0.5, 0.3506], ["N", 0.0, 0.8333, 0.3506], ["N", 1.0, 0.3333, 0.3506], ["H", 0.3333, 1.0, 0.3296], ["H", 0.1667, 0.1667, 0.3296], ["H", 0.3333, 0.5, 0.3296], ["H", 0.5, 0.8333, 0.3296], ["H", 0.6667, 0.6667, 0.3296], ["H", 0.6667, 0.1667, 0.3296], ["H", 0.8333, 0.5, 0.3296], ["H", 0.0, 0.8333, 0.3296], ["H", 1.0, 0.3333, 0.3296], ["Ga", 0.0007, 0.4965, 0.0007], ["Ga", 0.1668, 0.8316, 0.0009], ["Ga", 0.9986, 0.0012, 0.0016], ["Ga", 0.1695, 0.3323, 0.9995], ["Ga", 0.3338, 0.6699, 0.9968], ["Ga", 0.3341, 0.1652, 0.002], ["Ga", 0.4995, 0.4986, 0.0061], ["Ga", 0.6679, 0.8365, 0.9977], ["Ga", 0.4977, 0.9986, 0.9963], ["Ga", 0.6687, 0.333, 0.9981], ["Ga", 0.8333, 0.6602, 0.0009], ["Ga", 0.8343, 0.1656, 0.9993], ["N", 0.1663, 0.6644, 0.0129], ["N", 0.3345, 0.9977, 0.0132], ["N", 0.1684, 0.1661, 0.0145], ["N", 0.335, 0.5046, 0.0127], ["N", 0.5003, 0.8351, 0.0115], ["N", 0.5022, 0.3331, 0.0139], ["N", 0.6679, 0.6671, 0.0122], ["N", 0.8316, 0.9997, 0.0139], ["N", 0.664, 0.163, 0.0114], ["N", 0.8331, 0.4955, 0.0137], ["N", 0.9986, 0.8308, 0.0134], ["N", 0.0011, 0.331, 0.0136], ["Ga", 0.1669, 0.6661, 0.0531], ["Ga", 0.3343, 0.9992, 0.0533], ["Ga", 0.1667, 0.1668, 0.0539], ["Ga", 0.3317, 0.501, 0.0535], ["Ga", 0.5, 0.8341, 0.052], ["Ga", 0.5009, 0.3322, 0.0543], ["Ga", 0.6684, 0.669, 0.0536], ["Ga", 0.8329, 0.0003, 0.0534], ["Ga", 0.6659, 0.1654, 0.0523], ["Ga", 0.8332, 0.4988, 0.0535], ["Ga", 0.0004, 0.8334, 0.0535], ["Ga", 0.9997, 0.3324, 0.0533], ["N", 0.0, 0.5, 0.0667], ["N", 0.1667, 0.8333, 0.0667], ["N", 0.0, 0.0, 0.0667], ["N", 0.1667, 0.3333, 0.0667], ["N", 0.3333, 0.6667, 0.0667], ["N", 0.3333, 0.1667, 0.0667], ["N", 0.5, 0.5, 0.0667], ["N", 0.6667, 0.8333, 0.0667], ["N", 0.5, 0.0, 0.0667], ["N", 0.6667, 0.3333, 0.0667], ["N", 0.8333, 0.6667, 0.0667], ["N", 0.8333, 0.1667, 0.0667], ["Ga", 0.0, 0.5, 0.1069], ["Ga", 0.1667, 0.8333, 0.1069], ["Ga", 0.0, 0.0, 0.1069], ["Ga", 0.1667, 0.3333, 0.1069], ["Ga", 0.3333, 0.6667, 0.1069], ["Ga", 0.3333, 0.1667, 0.1069], ["Ga", 0.5, 0.5, 0.1069], ["Ga", 0.6667, 0.8333, 0.1069], ["Ga", 0.5, 0.0, 0.1069], ["Ga", 0.6667, 0.3333, 0.1069], ["Ga", 0.8333, 0.6667, 0.1069], ["Ga", 0.8333, 0.1667, 0.1069], ["N", 0.1667, 0.6667, 0.1201], ["N", 0.3333, 1.0, 0.1201], ["N", 0.1667, 0.1667, 0.1201], ["N", 0.3333, 0.5, 0.1201], ["N", 0.5, 0.8333, 0.1201], ["N", 0.5, 0.3333, 0.1201], ["N", 0.6667, 0.6667, 0.1201], ["N", 0.8333, 1.0, 0.1201], ["N", 0.6667, 0.1667, 0.1201], ["N", 0.8333, 0.5, 0.1201], ["N", 0.0, 0.8333, 0.1201], ["N", 1.0, 0.3333, 0.1201], ["Ga", 0.1667, 0.6667, 0.1604], ["Ga", 0.3333, 1.0, 0.1604], ["Ga", 0.1667, 0.1667, 0.1604], ["Ga", 0.3333, 0.5, 0.1604], ["Ga", 0.5, 0.8333, 0.1604], ["Ga", 0.5, 0.3333, 0.1604], ["Ga", 0.6667, 0.6667, 0.1604], ["Ga", 0.8333, 1.0, 0.1604], ["Ga", 0.6667, 0.1667, 0.1604], ["Ga", 0.8333, 0.5, 0.1604], ["Ga", 0.0, 0.8333, 0.1604], ["Ga", 1.0, 0.3333, 0.1604], ["N", 0.0, 0.5, 0.1736], ["N", 0.1667, 0.8333, 0.1736], ["N", 0.0, 0.0, 0.1736], ["N", 0.1667, 0.3333, 0.1736], ["N", 0.3333, 0.6667, 0.1736], ["N", 0.3333, 0.1667, 0.1736], ["N", 0.5, 0.5, 0.1736], ["N", 0.6667, 0.8333, 0.1736], ["N", 0.5, 0.0, 0.1736], ["N", 0.6667, 0.3333, 0.1736], ["N", 0.8333, 0.6667, 0.1736], ["N", 0.8333, 0.1667, 0.1736], ["Ga", 0.0, 0.5, 0.2139], ["Ga", 0.1667, 0.8333, 0.2139], ["Ga", 0.0, 0.0, 0.2139], ["Ga", 0.1667, 0.3333, 0.2139], ["Ga", 0.3333, 0.6667, 0.2139], ["Ga", 0.3333, 0.1667, 0.2139], ["Ga", 0.5, 0.5, 0.2139], ["Ga", 0.6667, 0.8333, 0.2139], ["Ga", 0.5, 0.0, 0.2139], ["Ga", 0.6667, 0.3333, 0.2139], ["Ga", 0.8333, 0.6667, 0.2139], ["Ga", 0.8333, 0.1667, 0.2139], ["N", 0.1667, 0.6667, 0.2271], ["N", 0.3333, 1.0, 0.2271], ["N", 0.1667, 0.1667, 0.2271], ["N", 0.3333, 0.5, 0.2271], ["N", 0.5, 0.8333, 0.2271], ["N", 0.5, 0.3333, 0.2271], ["N", 0.6667, 0.6667, 0.2271], ["N", 0.8333, 1.0, 0.2271], ["N", 0.6667, 0.1667, 0.2271], ["N", 0.8333, 0.5, 0.2271], ["N", 0.0, 0.8333, 0.2271], ["N", 1.0, 0.3333, 0.2271], ["H", 0.3333, 1.0, 0.2481], ["H", 0.1667, 0.1667, 0.2481], ["H", 0.3333, 0.5, 0.2481], ["H", 0.5, 0.8333, 0.2481], ["H", 0.6667, 0.6667, 0.2481], ["H", 0.6667, 0.1667, 0.2481], ["H", 0.8333, 0.5, 0.2481], ["H", 0.0, 0.8333, 0.2481], ["H", 1.0, 0.3333, 0.2481], ["Ga", 0.1762, 0.1648, 0.9511], ["O", 0.1628, 0.1474, 0.6474], ["O", 0.9324, 0.8791, 0.7896], ["Ga", 0.5809, 0.1906, 0.7852], ["O", 0.8174, 0.9718, 0.6622], ["N", 0.7376, 0.2108, 0.7671], ["O", 0.7863, 0.2266, 0.8763], ["Ga", 0.6276, 0.6881, 0.7241], ["Ga", 0.2074, 0.6487, 0.7791], ["Ga", 0.3363, 0.2134, 0.8912], ["O", 0.3193, 0.8316, 0.8413], ["Ga", 0.781, 0.28, 0.7311], ["O", 0.2229, 0.4321, 0.7058], ["Ga", 0.0507, 0.2826, 0.6988], ["O", 0.6927, 0.9141, 0.766], ["N", 0.6633, 0.34, 0.9597], ["O", 0.3194, 0.1107, 0.8592], ["Ga", 0.0084, 0.4992, 0.8279], ["Ga", 0.8275, 0.6249, 0.8504], ["Ga", 0.341, 0.5772, 0.6811], ["Ga", 0.7748, 0.1071, 0.6755], ["O", 0.3401, 0.1749, 0.964], ["O", 0.5467, 0.3313, 0.7695], ["O", 0.2775, 0.9059, 0.6637], ["Ga", 0.2831, 0.7177, 0.8705], ["Ga", 0.6827, 0.4847, 0.7478], ["N", 0.6192, 0.6957, 0.8155], ["O", 0.9578, 0.1529, 0.7689], ["O", 0.6468, 0.3106, 0.7153], ["O", 0.6863, 0.8506, 0.9608], ["N", 0.136, 0.8355, 0.6175], ["Ga", 0.9563, 0.8082, 0.6308], ["Ga", 0.4546, 0.593, 0.7956], ["Ga", 0.0512, 0.8064, 0.8022], ["Ga", 0.9101, 0.9316, 0.6895], ["Ga", 0.9019, 0.2862, 0.7864], ["O", 0.8261, 0.4475, 0.6673], ["N", 0.0809, 0.4606, 0.7947], ["O", 0.3404, 0.7203, 0.6169], ["Ga", 0.5176, 0.8935, 0.7726], ["O", 0.0272, 0.6637, 0.7044], ["O", 0.8307, 0.6489, 0.6124], ["N", 0.3316, 0.4316, 0.7682], ["Ga", 0.9534, 0.4002, 0.8876], ["Ga", 0.6504, 0.4263, 0.6837], ["N", 0.396, 0.7065, 0.7769], ["Ga", 0.0285, 0.6381, 0.7419], ["Ga", 0.058, 0.1692, 0.894], ["Ga", 0.532, 0.8689, 0.6354], ["O", 0.1759, 0.1231, 0.9144], ["O", 0.9227, 0.5207, 0.9108], ["O", 0.9584, 0.9609, 0.6132], ["O", 0.4363, 0.0004, 0.7819], ["Ga", 0.5966, 0.7491, 0.8513], ["Ga", 0.9963, 0.5075, 0.685], ["Ga", 0.7554, 0.0464, 0.8825], ["Ga", 0.9666, 0.0953, 0.6387], ["O", 0.4949, 0.9989, 0.6142], ["Ga", 0.704, 0.273, 0.8462], ["N", 0.1087, 0.5195, 0.8622], ["N", 0.0028, 0.9984, 0.9624], ["O", 0.9934, 0.7539, 0.8672], ["O", 0.1606, 0.8323, 0.9617], ["N", 0.0084, 0.1042, 0.7125], ["O", 0.2345, 0.768, 0.9056], ["Ga", 0.2148, 0.7414, 0.6384], ["Ga", 0.06, 0.0702, 0.7836], ["Ga", 0.1692, 0.1212, 0.8434], ["O", 0.0038, 0.0282, 0.8629], ["N", 0.2179, 0.101, 0.763], ["O", 0.8813, 0.1719, 0.6135], ["O", 0.5098, 0.2332, 0.67], ["N", 0.1765, 0.3273, 0.9614], ["Ga", 0.8346, 0.0353, 0.7386], ["O", 0.9521, 0.3742, 0.7122], ["Ga", 0.001, 0.3508, 0.6302], ["O", 0.854, 0.3151, 0.8228], ["N", 0.2275, 0.2874, 0.8715], ["Ga", 0.22, 0.013, 0.6393], ["Ga", 0.0217, 0.3306, 0.9485], ["O", 0.667, 0.3168, 0.616], ["Ga", 0.3025, 0.5347, 0.7393], ["O", 0.8629, 0.6525, 0.9629], ["O", 0.5471, 0.1635, 0.8243], ["O", 0.6456, 0.5366, 0.7127], ["Ga", 0.3559, 0.0064, 0.834], ["Ga", 0.5456, 0.606, 0.641], ["Ga", 0.9053, 0.8689, 0.885], ["O", 0.4622, 0.0046, 0.9569], ["O", 0.3588, 0.2436, 0.7184], ["O", 0.4508, 0.6523, 0.7161], ["O", 0.9816, 0.4656, 0.9624], ["O", 0.9693, 0.4868, 0.616], ["O", 0.7511, 0.444, 0.8591], ["Ga", 0.3106, 0.8265, 0.9441], ["Ga", 0.2736, 0.9577, 0.7542], ["O", 0.9418, 0.63, 0.8186], ["Ga", 0.0432, 0.7071, 0.8996], ["O", 0.6244, 0.7881, 0.6159], ["O", 0.4806, 0.22, 0.9086], ["O", 0.853, 0.5, 0.7503], ["O", 0.1678, 0.5929, 0.6647], ["Ga", 0.8384, 0.9968, 0.9459], ["N", 0.1363, 0.7747, 0.7707], ["O", 0.7823, 0.8583, 0.7184], ["O", 0.8557, 0.1647, 0.9607], ["O", 0.4186, 0.0112, 0.7285], ["O", 0.6314, 0.9259, 0.8593], ["O", 0.0202, 0.3117, 0.9101], ["O", 0.3829, 0.4583, 0.6615], ["O", 0.9732, 0.811, 0.9153], ["O", 0.1675, 0.5865, 0.7421], ["O", 0.148, 0.9305, 0.7205], ["O", 0.3253, 0.4809, 0.8233], ["Ga", 0.3021, 0.3266, 0.6344], ["O", 0.6665, 0.5429, 0.6539], ["O", 0.3631, 0.1635, 0.618], ["O", 0.6103, 0.0461, 0.6576], ["Ga", 0.9971, 0.8336, 0.952], ["O", 0.3283, 0.6905, 0.96], ["O", 0.1656, 0.358, 0.6152], ["O", 0.1233, 0.1952, 0.8126], ["O", 0.6639, 0.6421, 0.76], ["Ga", 0.7859, 0.4889, 0.6325], ["Ga", 0.1255, 0.8386, 0.6886], ["Ga", 0.4997, 0.1943, 0.9445], ["N", 0.8649, 0.009, 0.9063], ["O", 0.4935, 0.7251, 0.6615], ["Ga", 0.2667, 0.4631, 0.8597], ["Ga", 0.5443, 0.1558, 0.6377], ["Ga", 0.1687, 0.1057, 0.7245], ["Ga", 0.8318, 0.48, 0.9463], ["Ga", 0.3682, 0.2879, 0.7579], ["O", 0.1823, 0.9758, 0.8177], ["O", 0.7525, 0.1066, 0.7138], ["O", 0.4087, 0.6472, 0.8692], ["N", 0.9979, 0.8611, 0.6673], ["Ga", 0.7376, 0.7903, 0.7866], ["N", 0.9648, 0.2519, 0.6635], ["Ga", 0.4661, 0.1601, 0.7069], ["O", 0.7446, 0.7254, 0.8669], ["O", 0.4611, 0.4667, 0.6131], ["Ga", 0.1928, 0.3729, 0.7977]]}, "structure_after_r2scan": {"lattice_angstrom": [[9.567, 5.524, 0.0], [-9.567, 5.524, 0.0], [0.0, 0.0, 48.569]], "sites_fractional": [["Ga", 0.9951, 0.5005, 0.5772], ["Ga", 0.1616, 0.8339, 0.579], ["Ga", 0.9946, 0.9974, 0.5764], ["Ga", 0.1657, 0.3396, 0.577], ["Ga", 0.3325, 0.6736, 0.5798], ["Ga", 0.3388, 0.1632, 0.5795], ["Ga", 0.4939, 0.4957, 0.5765], ["Ga", 0.6621, 0.8266, 0.5786], ["Ga", 0.4984, 0.9973, 0.5764], ["Ga", 0.6645, 0.3288, 0.5774], ["Ga", 0.8311, 0.665, 0.5745], ["Ga", 0.8344, 0.1638, 0.577], ["N", 0.1632, 0.6674, 0.5655], ["N", 0.3303, 0.9968, 0.5645], ["N", 0.1691, 0.1684, 0.5669], ["N", 0.3315, 0.5062, 0.5644], ["N", 0.4995, 0.8319, 0.5642], ["N", 0.4984, 0.3296, 0.5646], ["N", 0.6623, 0.6623, 0.5642], ["N", 0.8271, 0.9945, 0.564], ["N", 0.6677, 0.1654, 0.5644], ["N", 0.8285, 0.496, 0.5637], ["N", 0.9978, 0.8333, 0.5633], ["N", 0.9982, 0.3352, 0.5638], ["Ga", 0.1669, 0.6671, 0.525], ["Ga", 0.3326, 0.9995, 0.5244], ["Ga", 0.1679, 0.1672, 0.5251], ["Ga", 0.333, 0.5019, 0.5244], ["Ga", 0.4998, 0.8327, 0.5244], ["Ga", 0.4997, 0.3325, 0.5243], ["Ga", 0.6657, 0.6666, 0.524], ["Ga", 0.8317, 0.9988, 0.5241], ["Ga", 0.667, 0.1665, 0.5242], ["Ga", 0.8327, 0.4988, 0.5238], ["Ga", 0.0007, 0.8337, 0.5237], ["Ga", 0.9999, 0.3339, 0.524], ["N", 0.0, 0.5, 0.511], ["N", 0.1667, 0.8333, 0.511], ["N", 0.0, 0.0, 0.511], ["N", 0.1667, 0.3333, 0.511], ["N", 0.3333, 0.6667, 0.511], ["N", 0.3333, 0.1667, 0.511], ["N", 0.5, 0.5, 0.511], ["N", 0.6667, 0.8333, 0.511], ["N", 0.5, 0.0, 0.511], ["N", 0.6667, 0.3333, 0.511], ["N", 0.8333, 0.6667, 0.511], ["N", 0.8333, 0.1667, 0.511], ["Ga", 0.0, 0.5, 0.4707], ["Ga", 0.1667, 0.8333, 0.4707], ["Ga", 0.0, 0.0, 0.4707], ["Ga", 0.1667, 0.3333, 0.4707], ["Ga", 0.3333, 0.6667, 0.4707], ["Ga", 0.3333, 0.1667, 0.4707], ["Ga", 0.5, 0.5, 0.4707], ["Ga", 0.6667, 0.8333, 0.4707], ["Ga", 0.5, 0.0, 0.4707], ["Ga", 0.6667, 0.3333, 0.4707], ["Ga", 0.8333, 0.6667, 0.4707], ["Ga", 0.8333, 0.1667, 0.4707], ["N", 0.1667, 0.6667, 0.4576], ["N", 0.3333, 1.0, 0.4576], ["N", 0.1667, 0.1667, 0.4576], ["N", 0.3333, 0.5, 0.4576], ["N", 0.5, 0.8333, 0.4576], ["N", 0.5, 0.3333, 0.4576], ["N", 0.6667, 0.6667, 0.4576], ["N", 0.8333, 1.0, 0.4576], ["N", 0.6667, 0.1667, 0.4576], ["N", 0.8333, 0.5, 0.4576], ["N", 0.0, 0.8333, 0.4576], ["N", 1.0, 0.3333, 0.4576], ["Ga", 0.1667, 0.6667, 0.4173], ["Ga", 0.3333, 1.0, 0.4173], ["Ga", 0.1667, 0.1667, 0.4173], ["Ga", 0.3333, 0.5, 0.4173], ["Ga", 0.5, 0.8333, 0.4173], ["Ga", 0.5, 0.3333, 0.4173], ["Ga", 0.6667, 0.6667, 0.4173], ["Ga", 0.8333, 1.0, 0.4173], ["Ga", 0.6667, 0.1667, 0.4173], ["Ga", 0.8333, 0.5, 0.4173], ["Ga", 0.0, 0.8333, 0.4173], ["Ga", 1.0, 0.3333, 0.4173], ["N", 0.0, 0.5, 0.4041], ["N", 0.1667, 0.8333, 0.4041], ["N", 0.0, 0.0, 0.4041], ["N", 0.1667, 0.3333, 0.4041], ["N", 0.3333, 0.6667, 0.4041], ["N", 0.3333, 0.1667, 0.4041], ["N", 0.5, 0.5, 0.4041], ["N", 0.6667, 0.8333, 0.4041], ["N", 0.5, 0.0, 0.4041], ["N", 0.6667, 0.3333, 0.4041], ["N", 0.8333, 0.6667, 0.4041], ["N", 0.8333, 0.1667, 0.4041], ["Ga", 0.0, 0.5, 0.3638], ["Ga", 0.1667, 0.8333, 0.3638], ["Ga", 0.0, 0.0, 0.3638], ["Ga", 0.1667, 0.3333, 0.3638], ["Ga", 0.3333, 0.6667, 0.3638], ["Ga", 0.3333, 0.1667, 0.3638], ["Ga", 0.5, 0.5, 0.3638], ["Ga", 0.6667, 0.8333, 0.3638], ["Ga", 0.5, 0.0, 0.3638], ["Ga", 0.6667, 0.3333, 0.3638], ["Ga", 0.8333, 0.6667, 0.3638], ["Ga", 0.8333, 0.1667, 0.3638], ["N", 0.1667, 0.6667, 0.3506], ["N", 0.3333, 1.0, 0.3506], ["N", 0.1667, 0.1667, 0.3506], ["N", 0.3333, 0.5, 0.3506], ["N", 0.5, 0.8333, 0.3506], ["N", 0.5, 0.3333, 0.3506], ["N", 0.6667, 0.6667, 0.3506], ["N", 0.8333, 1.0, 0.3506], ["N", 0.6667, 0.1667, 0.3506], ["N", 0.8333, 0.5, 0.3506], ["N", 0.0, 0.8333, 0.3506], ["N", 1.0, 0.3333, 0.3506], ["H", 0.3333, 1.0, 0.3296], ["H", 0.1667, 0.1667, 0.3296], ["H", 0.3333, 0.5, 0.3296], ["H", 0.5, 0.8333, 0.3296], ["H", 0.6667, 0.6667, 0.3296], ["H", 0.6667, 0.1667, 0.3296], ["H", 0.8333, 0.5, 0.3296], ["H", 0.0, 0.8333, 0.3296], ["H", 1.0, 0.3333, 0.3296], ["Ga", 0.003, 0.4988, 0.001], ["Ga", 0.1693, 0.8335, 0.001], ["Ga", 0.0014, 0.0039, 0.0018], ["Ga", 0.1709, 0.3347, 0.9996], ["Ga", 0.3367, 0.6729, 0.9972], ["Ga", 0.3365, 0.167, 0.0021], ["Ga", 0.5014, 0.5003, 0.0058], ["Ga", 0.6707, 0.8392, 0.9977], ["Ga", 0.5007, 0.0018, 0.9964], ["Ga", 0.6721, 0.3364, 0.9981], ["Ga", 0.8359, 0.6632, 0.001], ["Ga", 0.8369, 0.1681, 0.9993], ["N", 0.1686, 0.6666, 0.0131], ["N", 0.3369, 0.9997, 0.0133], ["N", 0.1713, 0.1688, 0.0145], ["N", 0.337, 0.5066, 0.0127], ["N", 0.5036, 0.8381, 0.0117], ["N", 0.5047, 0.335, 0.0139], ["N", 0.6699, 0.6692, 0.0122], ["N", 0.8343, 0.0023, 0.014], ["N", 0.6669, 0.1659, 0.0115], ["N", 0.8359, 0.4986, 0.0139], ["N", 0.0014, 0.8334, 0.0136], ["N", 0.0029, 0.3331, 0.0138], ["Ga", 0.167, 0.6664, 0.0532], ["Ga", 0.3345, 0.9995, 0.0533], ["Ga", 0.167, 0.1672, 0.0539], ["Ga", 0.332, 0.5013, 0.0535], ["Ga", 0.5005, 0.8347, 0.0521], ["Ga", 0.5011, 0.3325, 0.0541], ["Ga", 0.6686, 0.6692, 0.0535], ["Ga", 0.833, 0.0007, 0.0534], ["Ga", 0.6662, 0.1656, 0.0522], ["Ga", 0.8335, 0.4991, 0.0536], ["Ga", 0.0007, 0.8337, 0.0536], ["Ga", 0.9998, 0.3326, 0.0534], ["N", 0.0, 0.5, 0.0667], ["N", 0.1667, 0.8333, 0.0667], ["N", 0.0, 0.0, 0.0667], ["N", 0.1667, 0.3333, 0.0667], ["N", 0.3333, 0.6667, 0.0667], ["N", 0.3333, 0.1667, 0.0667], ["N", 0.5, 0.5, 0.0667], ["N", 0.6667, 0.8333, 0.0667], ["N", 0.5, 0.0, 0.0667], ["N", 0.6667, 0.3333, 0.0667], ["N", 0.8333, 0.6667, 0.0667], ["N", 0.8333, 0.1667, 0.0667], ["Ga", 0.0, 0.5, 0.1069], ["Ga", 0.1667, 0.8333, 0.1069], ["Ga", 0.0, 0.0, 0.1069], ["Ga", 0.1667, 0.3333, 0.1069], ["Ga", 0.3333, 0.6667, 0.1069], ["Ga", 0.3333, 0.1667, 0.1069], ["Ga", 0.5, 0.5, 0.1069], ["Ga", 0.6667, 0.8333, 0.1069], ["Ga", 0.5, 0.0, 0.1069], ["Ga", 0.6667, 0.3333, 0.1069], ["Ga", 0.8333, 0.6667, 0.1069], ["Ga", 0.8333, 0.1667, 0.1069], ["N", 0.1667, 0.6667, 0.1201], ["N", 0.3333, 1.0, 0.1201], ["N", 0.1667, 0.1667, 0.1201], ["N", 0.3333, 0.5, 0.1201], ["N", 0.5, 0.8333, 0.1201], ["N", 0.5, 0.3333, 0.1201], ["N", 0.6667, 0.6667, 0.1201], ["N", 0.8333, 1.0, 0.1201], ["N", 0.6667, 0.1667, 0.1201], ["N", 0.8333, 0.5, 0.1201], ["N", 0.0, 0.8333, 0.1201], ["N", 1.0, 0.3333, 0.1201], ["Ga", 0.1667, 0.6667, 0.1604], ["Ga", 0.3333, 1.0, 0.1604], ["Ga", 0.1667, 0.1667, 0.1604], ["Ga", 0.3333, 0.5, 0.1604], ["Ga", 0.5, 0.8333, 0.1604], ["Ga", 0.5, 0.3333, 0.1604], ["Ga", 0.6667, 0.6667, 0.1604], ["Ga", 0.8333, 1.0, 0.1604], ["Ga", 0.6667, 0.1667, 0.1604], ["Ga", 0.8333, 0.5, 0.1604], ["Ga", 0.0, 0.8333, 0.1604], ["Ga", 1.0, 0.3333, 0.1604], ["N", 0.0, 0.5, 0.1736], ["N", 0.1667, 0.8333, 0.1736], ["N", 0.0, 0.0, 0.1736], ["N", 0.1667, 0.3333, 0.1736], ["N", 0.3333, 0.6667, 0.1736], ["N", 0.3333, 0.1667, 0.1736], ["N", 0.5, 0.5, 0.1736], ["N", 0.6667, 0.8333, 0.1736], ["N", 0.5, 0.0, 0.1736], ["N", 0.6667, 0.3333, 0.1736], ["N", 0.8333, 0.6667, 0.1736], ["N", 0.8333, 0.1667, 0.1736], ["Ga", 0.0, 0.5, 0.2139], ["Ga", 0.1667, 0.8333, 0.2139], ["Ga", 0.0, 0.0, 0.2139], ["Ga", 0.1667, 0.3333, 0.2139], ["Ga", 0.3333, 0.6667, 0.2139], ["Ga", 0.3333, 0.1667, 0.2139], ["Ga", 0.5, 0.5, 0.2139], ["Ga", 0.6667, 0.8333, 0.2139], ["Ga", 0.5, 0.0, 0.2139], ["Ga", 0.6667, 0.3333, 0.2139], ["Ga", 0.8333, 0.6667, 0.2139], ["Ga", 0.8333, 0.1667, 0.2139], ["N", 0.1667, 0.6667, 0.2271], ["N", 0.3333, 1.0, 0.2271], ["N", 0.1667, 0.1667, 0.2271], ["N", 0.3333, 0.5, 0.2271], ["N", 0.5, 0.8333, 0.2271], ["N", 0.5, 0.3333, 0.2271], ["N", 0.6667, 0.6667, 0.2271], ["N", 0.8333, 1.0, 0.2271], ["N", 0.6667, 0.1667, 0.2271], ["N", 0.8333, 0.5, 0.2271], ["N", 0.0, 0.8333, 0.2271], ["N", 1.0, 0.3333, 0.2271], ["H", 0.3333, 1.0, 0.2481], ["H", 0.1667, 0.1667, 0.2481], ["H", 0.3333, 0.5, 0.2481], ["H", 0.5, 0.8333, 0.2481], ["H", 0.6667, 0.6667, 0.2481], ["H", 0.6667, 0.1667, 0.2481], ["H", 0.8333, 0.5, 0.2481], ["H", 0.0, 0.8333, 0.2481], ["H", 1.0, 0.3333, 0.2481], ["Ga", 0.1807, 0.1709, 0.9511], ["O", 0.1705, 0.1608, 0.6451], ["O", 0.9452, 0.8972, 0.7899], ["Ga", 0.5953, 0.2124, 0.7854], ["O", 0.8221, 0.9805, 0.6629], ["N", 0.7514, 0.2308, 0.7675], ["O", 0.7939, 0.235, 0.877], ["Ga", 0.635, 0.702, 0.7242], ["Ga", 0.2228, 0.668, 0.7799], ["Ga", 0.3454, 0.2329, 0.8918], ["O", 0.3435, 0.8615, 0.8436], ["Ga", 0.7896, 0.2937, 0.7312], ["O", 0.2281, 0.4423, 0.7056], ["Ga", 0.055, 0.2933, 0.6987], ["O", 0.7065, 0.932, 0.7672], ["N", 0.6692, 0.3479, 0.9598], ["O", 0.3367, 0.14, 0.8589], ["Ga", 0.0172, 0.5138, 0.8287], ["Ga", 0.8534, 0.6464, 0.8508], ["Ga", 0.348, 0.5935, 0.6817], ["Ga", 0.779, 0.1158, 0.6761], ["O", 0.3446, 0.1807, 0.9642], ["O", 0.559, 0.3505, 0.7697], ["O", 0.2866, 0.918, 0.6638], ["Ga", 0.2977, 0.7363, 0.8707], ["Ga", 0.6953, 0.5032, 0.7478], ["N", 0.6351, 0.7043, 0.8159], ["O", 0.9697, 0.1704, 0.7687], ["O", 0.657, 0.3266, 0.7156], ["O", 0.6924, 0.8561, 0.961], ["N", 0.1396, 0.841, 0.618], ["Ga", 0.9608, 0.8141, 0.6314], ["Ga", 0.467, 0.6103, 0.7967], ["Ga", 0.0663, 0.827, 0.802], ["Ga", 0.92, 0.9449, 0.6901], ["Ga", 0.9176, 0.3029, 0.7862], ["O", 0.8373, 0.4655, 0.6678], ["N", 0.0942, 0.4806, 0.7952], ["O", 0.3447, 0.7265, 0.617], ["Ga", 0.5334, 0.9151, 0.775], ["O", 0.0404, 0.6799, 0.7051], ["O", 0.8365, 0.6555, 0.6126], ["N", 0.3419, 0.4492, 0.7689], ["Ga", 0.9596, 0.4189, 0.8869], ["Ga", 0.6598, 0.4404, 0.6839], ["N", 0.4118, 0.7323, 0.7815], ["Ga", 0.0429, 0.6559, 0.7427], ["Ga", 0.0673, 0.1864, 0.8945], ["Ga", 0.5441, 0.88, 0.6361], ["O", 0.1837, 0.1361, 0.9143], ["O", 0.934, 0.5372, 0.9117], ["O", 0.9599, 0.9648, 0.6137], ["O", 0.4521, 0.0237, 0.782], ["Ga", 0.6125, 0.7603, 0.8514], ["Ga", 0.0062, 0.5234, 0.6858], ["Ga", 0.7697, 0.0581, 0.8825], ["Ga", 0.9685, 0.1009, 0.6388], ["O", 0.5113, 0.0052, 0.614], ["Ga", 0.724, 0.2829, 0.8459], ["N", 0.1243, 0.5391, 0.8626], ["N", 0.0083, 0.004, 0.9628], ["O", 0.018, 0.7762, 0.8676], ["O", 0.1654, 0.8373, 0.962], ["N", 0.0169, 0.1172, 0.7128], ["O", 0.2486, 0.7834, 0.9065], ["Ga", 0.2238, 0.7526, 0.6387], ["Ga", 0.0714, 0.0889, 0.784], ["Ga", 0.1817, 0.1447, 0.844], ["O", 0.0158, 0.0459, 0.8632], ["N", 0.2293, 0.1188, 0.7635], ["O", 0.8835, 0.1761, 0.6135], ["O", 0.5197, 0.2464, 0.6701], ["N", 0.1777, 0.3314, 0.9615], ["Ga", 0.8438, 0.049, 0.739], ["O", 0.9614, 0.3884, 0.7125], ["Ga", 0.999, 0.3552, 0.6303], ["O", 0.8733, 0.3208, 0.8231], ["N", 0.237, 0.3064, 0.8725], ["Ga", 0.2234, 0.0199, 0.6393], ["Ga", 0.0246, 0.337, 0.9482], ["O", 0.6723, 0.3225, 0.6163], ["Ga", 0.3056, 0.5391, 0.7389], ["O", 0.8673, 0.659, 0.9632], ["O", 0.5638, 0.1881, 0.8248], ["O", 0.6557, 0.5525, 0.7126], ["Ga", 0.3682, 0.0295, 0.8349], ["Ga", 0.5506, 0.6153, 0.6411], ["Ga", 0.9215, 0.8867, 0.8855], ["O", 0.468, 0.0129, 0.9571], ["O", 0.3685, 0.2611, 0.7189], ["O", 0.4565, 0.6637, 0.7168], ["O", 0.9852, 0.4707, 0.9629], ["O", 0.9691, 0.4913, 0.616], ["O", 0.8132, 0.4666, 0.8586], ["Ga", 0.3177, 0.8345, 0.9444], ["Ga", 0.2854, 0.976, 0.7544], ["O", 0.9575, 0.651, 0.8185], ["Ga", 0.058, 0.7227, 0.9003], ["O", 0.6297, 0.792, 0.6162], ["O", 0.4892, 0.2367, 0.909], ["O", 0.8659, 0.5207, 0.7508], ["O", 0.1776, 0.6069, 0.6656], ["Ga", 0.8445, 0.0026, 0.9461], ["N", 0.1515, 0.7939, 0.7709], ["O", 0.7902, 0.8721, 0.7186], ["O", 0.8599, 0.1697, 0.9609], ["O", 0.4267, 0.0279, 0.7282], ["O", 0.6546, 0.9399, 0.8581], ["O", 0.0239, 0.3257, 0.9098], ["O", 0.387, 0.4734, 0.6618], ["O", 0.9829, 0.8225, 0.9157], ["O", 0.1837, 0.6055, 0.7429], ["O", 0.1558, 0.9465, 0.7208], ["O", 0.3393, 0.4951, 0.8243], ["Ga", 0.2996, 0.3455, 0.6349], ["O", 0.6711, 0.5521, 0.6537], ["O", 0.3747, 0.1555, 0.618], ["O", 0.6143, 0.0553, 0.6584], ["Ga", 0.0023, 0.8395, 0.9523], ["O", 0.3341, 0.6985, 0.9606], ["O", 0.1668, 0.3733, 0.6149], ["O", 0.133, 0.2135, 0.8131], ["O", 0.6744, 0.6588, 0.76], ["Ga", 0.7907, 0.4952, 0.6326], ["Ga", 0.1372, 0.854, 0.6892], ["Ga", 0.5056, 0.2032, 0.9446], ["N", 0.8759, 0.0205, 0.9069], ["O", 0.5025, 0.7385, 0.6621], ["Ga", 0.2772, 0.4824, 0.8604], ["Ga", 0.5448, 0.1608, 0.6376], ["Ga", 0.1785, 0.122, 0.7251], ["Ga", 0.8385, 0.489, 0.9464], ["Ga", 0.3797, 0.306, 0.7584], ["O", 0.1949, 0.9942, 0.8186], ["O", 0.7612, 0.1203, 0.7144], ["O", 0.4244, 0.6662, 0.8695], ["N", 0.0114, 0.8786, 0.6673], ["Ga", 0.75, 0.8047, 0.7869], ["N", 0.9683, 0.2589, 0.6635], ["Ga", 0.4752, 0.1775, 0.707], ["O", 0.7626, 0.7367, 0.8672], ["O", 0.4612, 0.4705, 0.6135], ["Ga", 0.2052, 0.3926, 0.7986]]}, "definitions": "The barrier for holes is the channel's valence edge less the insulator's, and that for electrons is the insulator's conduction edge less the channel's. By our own rule, the glass's valence edge passes over one filled level for every 20 anions, which in oxides usually puts it 0.2 to 0.7 eV under the highest, and with nitrogen can put it further. Its conduction edge passes over up to as many empty levels that are spread over fewer than ten atoms.", "run_times": ["r²SCAN and HSE06 on the channel's crystal (4 atoms): 11 s on 16 vCPUs (Intel Xeon).", "melt, quench and vibrations of the glass with PET-MAD, 6 runs (130 atoms): 6,587 to 6,992 s each on 4 vCPUs (AMD EPYC).", "r²SCAN relaxation of the glass in the DFT code, 6 runs (130 atoms): 190 to 612 s each on 16 vCPUs (AMD EPYC, Intel Xeon).", "levels of the glass in the DFT code, once with HSE06 and twice with dielectric-dependent PBE0, 6 runs (130 atoms): 542 to 1,882 s each on 16 vCPUs (AMD EPYC, Intel Xeon).", "melt and quench of the insulator on the channel with PET-MAD, 10 runs (311 atoms): 1,259 to 1,841 s each on 16 vCPUs (AMD EPYC).", "r²SCAN relaxation of the stack in the DFT code, 10 runs (401 atoms): 357 to 1,162 s each on 16 vCPUs (Intel Xeon)."]}